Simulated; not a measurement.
{"formula": "BaAl4O7", "space_group": "C2/c", "property": "shifts of the vibrations at Γ with pressure", "method": {"name": "harmonic modes at Γ, from force constants by perturbation theory in r²SCAN, in cells with 2% less and more volume, with the shape and atoms relaxed", "program": "The DFT code, with our own scripts for the modes and their slopes", "known_error": "In our tests on 14 insulators without moments, half of 62 measured slopes, all under 10 cm⁻¹ per GPa, were met within 0.4, and nine in ten within 1.1."}, "notes": ["A Grüneisen parameter is −d ln ν/d ln V, and a slope is that times the frequency over the bulk modulus, both at zero pressure and 0 K.", "In our tests, two codes' Grüneisen parameters differed by up to 0.15 for lines above 170 cm⁻¹, and mostly by up to 0.4 for those from 90 to 150, and none under 90 was compared. For a line near 90 cm⁻¹ that pressure softens fast, they were −5.9 and −4.4.", "Polar modes are taken at their transverse frequencies.", "The cell's angles change too, so the axes' changes needn't add up to the volume's.", "The remaining notes are on the crystal's structure and ground state.", "The gap in r²SCAN is typically 20 to 30% too narrow, by our tests."], "values": {"highest_mode_slope_cm-1_per_GPa": 6.2, "highest_mode_gruneisen_parameter": 0.69, "least_gruneisen_parameter_of_modes_from_50_cm-1": -1.5, "modes": [{"frequency_cm-1": 71, "symmetry": "Bg", "allowed_in": "Raman", "gruneisen_parameter": 0.9, "slope_cm-1_per_GPa": 0.6, "kinetic_energy_and_motion": "Ba 90%"}, {"frequency_cm-1": 88, "symmetry": "Bu", "allowed_in": "infrared", "gruneisen_parameter": 0.8, "slope_cm-1_per_GPa": 0.6, "kinetic_energy_and_motion": "Ba 55%, O 29%, Al 16%"}, {"frequency_cm-1": 93, "symmetry": "Bg", "allowed_in": "Raman", "gruneisen_parameter": 0.4, "slope_cm-1_per_GPa": 0.3, "kinetic_energy_and_motion": "Ba 74%, O 20%"}, {"frequency_cm-1": 98, "symmetry": "Ag", "allowed_in": "Raman", "gruneisen_parameter": 0.5, "slope_cm-1_per_GPa": 0.4, "kinetic_energy_and_motion": "Ba 86%"}, {"frequency_cm-1": 129, "symmetry": "Ag", "allowed_in": "Raman", "gruneisen_parameter": 0.9, "slope_cm-1_per_GPa": 1.1, "kinetic_energy_and_motion": "O 55%, Al 45%"}, {"frequency_cm-1": 130, "symmetry": "Bg", "allowed_in": "Raman", "gruneisen_parameter": 1.0, "slope_cm-1_per_GPa": 1.2, "kinetic_energy_and_motion": "O 50%, Ba 31%, Al 19%"}, {"frequency_cm-1": 133, "symmetry": "Au", "allowed_in": "infrared", "gruneisen_parameter": 2.7, "slope_cm-1_per_GPa": 3.4, "kinetic_energy_and_motion": "Ba 61%, O 22%, Al 17%"}, {"frequency_cm-1": 140, "symmetry": "Bu", "allowed_in": "infrared", "gruneisen_parameter": 2.0, "slope_cm-1_per_GPa": 2.6, "kinetic_energy_and_motion": "Ba 54%, O 33%"}, {"frequency_cm-1": 157, "symmetry": "Ag", "allowed_in": "Raman", "gruneisen_parameter": 0.4, "slope_cm-1_per_GPa": 0.6, "kinetic_energy_and_motion": "O 66%, Al 32%"}, {"frequency_cm-1": 158, "symmetry": "Bu", "allowed_in": "infrared", "gruneisen_parameter": -1.5, "slope_cm-1_per_GPa": -2.2, "kinetic_energy_and_motion": "O 85%"}, {"frequency_cm-1": 177, "symmetry": "Au", "allowed_in": "infrared", "gruneisen_parameter": -0.45, "slope_cm-1_per_GPa": -0.7, "kinetic_energy_and_motion": "O 85%, Al 15%"}, {"frequency_cm-1": 179, "symmetry": "Bu", "allowed_in": "infrared", "gruneisen_parameter": -0.59, "slope_cm-1_per_GPa": -1.0, "kinetic_energy_and_motion": "O 86%"}, {"frequency_cm-1": 186, "symmetry": "Bg", "allowed_in": "Raman", "gruneisen_parameter": 0.07, "slope_cm-1_per_GPa": 0.1, "kinetic_energy_and_motion": "Al 51%, O 47%"}, {"frequency_cm-1": 189, "symmetry": "Ag", "allowed_in": "Raman", "gruneisen_parameter": 0.02, "slope_cm-1_per_GPa": 0.0, "kinetic_energy_and_motion": "O 73%, Al 25%"}, {"frequency_cm-1": 204, "symmetry": "Bu", "allowed_in": "infrared", "gruneisen_parameter": 1.08, "slope_cm-1_per_GPa": 2.0, "kinetic_energy_and_motion": "O 74%, Al 21%"}, {"frequency_cm-1": 217, "symmetry": "Ag", "allowed_in": "Raman", "gruneisen_parameter": 1.49, "slope_cm-1_per_GPa": 3.0, "kinetic_energy_and_motion": "O 52%, Al 42%"}, {"frequency_cm-1": 231, "symmetry": "Bg", "allowed_in": "Raman", "gruneisen_parameter": 0.24, "slope_cm-1_per_GPa": 0.5, "kinetic_energy_and_motion": "O 76%, Al 23%"}, {"frequency_cm-1": 239, "symmetry": "Bg", "allowed_in": "Raman", "gruneisen_parameter": -0.44, "slope_cm-1_per_GPa": -1.0, "kinetic_energy_and_motion": "O 64%, Al 35%"}, {"frequency_cm-1": 250, "symmetry": "Au", "allowed_in": "infrared", "gruneisen_parameter": 0.31, "slope_cm-1_per_GPa": 0.7, "kinetic_energy_and_motion": "O 79%, Al 21%"}, {"frequency_cm-1": 255, "symmetry": "Ag", "allowed_in": "Raman", "gruneisen_parameter": 0.74, "slope_cm-1_per_GPa": 1.8, "kinetic_energy_and_motion": "O 56%, Al 41%"}, {"frequency_cm-1": 265, "symmetry": "Ag", "allowed_in": "Raman", "gruneisen_parameter": 0.69, "slope_cm-1_per_GPa": 1.7, "kinetic_energy_and_motion": "O 75%, Al 24%"}, {"frequency_cm-1": 271, "symmetry": "Bu", "allowed_in": "infrared", "gruneisen_parameter": -0.31, "slope_cm-1_per_GPa": -0.8, "kinetic_energy_and_motion": "O 51%, Al 48%"}, {"frequency_cm-1": 301, "symmetry": "Au", "allowed_in": "infrared", "gruneisen_parameter": 0.31, "slope_cm-1_per_GPa": 0.9, "kinetic_energy_and_motion": "O 79%, Al 21%"}, {"frequency_cm-1": 305, "symmetry": "Bu", "allowed_in": "infrared", "gruneisen_parameter": 0.33, "slope_cm-1_per_GPa": 0.9, "kinetic_energy_and_motion": "O 53%, Al 46%"}, {"frequency_cm-1": 308, "symmetry": "Bg", "allowed_in": "Raman", "gruneisen_parameter": -0.06, "slope_cm-1_per_GPa": -0.2, "kinetic_energy_and_motion": "O 65%, Al 35%"}, {"frequency_cm-1": 311, "symmetry": "Au", "allowed_in": "infrared", "gruneisen_parameter": 0.59, "slope_cm-1_per_GPa": 1.7, "kinetic_energy_and_motion": "O 84%, Al 15%"}, {"frequency_cm-1": 332, "symmetry": "Ag", "allowed_in": "Raman", "gruneisen_parameter": 0.69, "slope_cm-1_per_GPa": 2.1, "kinetic_energy_and_motion": "O 83%, Al 16%"}, {"frequency_cm-1": 333, "symmetry": "Au", "allowed_in": "infrared", "gruneisen_parameter": 0.08, "slope_cm-1_per_GPa": 0.3, "kinetic_energy_and_motion": "O 54%, Al 46%"}, {"frequency_cm-1": 341, "symmetry": "Bg", "allowed_in": "Raman", "gruneisen_parameter": 0.3, "slope_cm-1_per_GPa": 1.0, "kinetic_energy_and_motion": "O 75%, Al 25%"}, {"frequency_cm-1": 355, "symmetry": "Bu", "allowed_in": "infrared", "gruneisen_parameter": 0.41, "slope_cm-1_per_GPa": 1.4, "kinetic_energy_and_motion": "O 74%, Al 25%"}, {"frequency_cm-1": 366, "symmetry": "Bu", "allowed_in": "infrared", "gruneisen_parameter": 0.11, "slope_cm-1_per_GPa": 0.4, "kinetic_energy_and_motion": "O 68%, Al 32%"}, {"frequency_cm-1": 374, "symmetry": "Bg", "allowed_in": "Raman", "gruneisen_parameter": 0.63, "slope_cm-1_per_GPa": 2.2, "kinetic_energy_and_motion": "O 67%, Al 33%"}, {"frequency_cm-1": 380, "symmetry": "Bg", "allowed_in": "Raman", "gruneisen_parameter": 0.62, "slope_cm-1_per_GPa": 2.2, "kinetic_energy_and_motion": "O 70%, Al 30%"}, {"frequency_cm-1": 380, "symmetry": "Au", "allowed_in": "infrared", "gruneisen_parameter": 0.63, "slope_cm-1_per_GPa": 2.2, "kinetic_energy_and_motion": "O 70%, Al 30%"}, {"frequency_cm-1": 386, "symmetry": "Ag", "allowed_in": "Raman", "gruneisen_parameter": 0.67, "slope_cm-1_per_GPa": 2.4, "kinetic_energy_and_motion": "O 69%, Al 31%"}, {"frequency_cm-1": 403, "symmetry": "Bu", "allowed_in": "infrared", "gruneisen_parameter": 0.96, "slope_cm-1_per_GPa": 3.6, "kinetic_energy_and_motion": "Al 54%, O 46%"}, {"frequency_cm-1": 419, "symmetry": "Ag", "allowed_in": "Raman", "gruneisen_parameter": 0.44, "slope_cm-1_per_GPa": 1.7, "kinetic_energy_and_motion": "O 67%, Al 33%"}, {"frequency_cm-1": 420, "symmetry": "Bg", "allowed_in": "Raman", "gruneisen_parameter": 0.44, "slope_cm-1_per_GPa": 1.7, "kinetic_energy_and_motion": "O 70%, Al 30%"}, {"frequency_cm-1": 440, "symmetry": "Au", "allowed_in": "infrared", "gruneisen_parameter": 0.3, "slope_cm-1_per_GPa": 1.2, "kinetic_energy_and_motion": "O 60%, Al 40%"}, {"frequency_cm-1": 516, "symmetry": "Au", "allowed_in": "infrared", "gruneisen_parameter": 0.91, "slope_cm-1_per_GPa": 4.4, "kinetic_energy_and_motion": "Al 52%, O 48%"}, {"frequency_cm-1": 545, "symmetry": "Bu", "allowed_in": "infrared", "gruneisen_parameter": 0.49, "slope_cm-1_per_GPa": 2.5, "kinetic_energy_and_motion": "Al 56%, O 44%"}, {"frequency_cm-1": 551, "symmetry": "Ag", "allowed_in": "Raman", "gruneisen_parameter": 0.86, "slope_cm-1_per_GPa": 4.4, "kinetic_energy_and_motion": "O 57%, Al 43%"}, {"frequency_cm-1": 555, "symmetry": "Bg", "allowed_in": "Raman", "gruneisen_parameter": 0.64, "slope_cm-1_per_GPa": 3.3, "kinetic_energy_and_motion": "Al 59%, O 41%"}, {"frequency_cm-1": 569, "symmetry": "Au", "allowed_in": "infrared", "gruneisen_parameter": 0.72, "slope_cm-1_per_GPa": 3.8, "kinetic_energy_and_motion": "Al 87%"}, {"frequency_cm-1": 603, "symmetry": "Bg", "allowed_in": "Raman", "gruneisen_parameter": 0.86, "slope_cm-1_per_GPa": 4.8, "kinetic_energy_and_motion": "Al 68%, O 32%"}, {"frequency_cm-1": 614, "symmetry": "Bu", "allowed_in": "infrared", "gruneisen_parameter": 0.88, "slope_cm-1_per_GPa": 5.1, "kinetic_energy_and_motion": "Al 77%, O 23%; stretches Al–O"}, {"frequency_cm-1": 629, "symmetry": "Au", "allowed_in": "infrared", "gruneisen_parameter": 0.77, "slope_cm-1_per_GPa": 4.5, "kinetic_energy_and_motion": "Al 80%, O 20%; stretches Al–O"}, {"frequency_cm-1": 639, "symmetry": "Ag", "allowed_in": "Raman", "gruneisen_parameter": 0.79, "slope_cm-1_per_GPa": 4.7, "kinetic_energy_and_motion": "Al 82%, O 18%; stretches Al–O"}, {"frequency_cm-1": 643, "symmetry": "Bg", "allowed_in": "Raman", "gruneisen_parameter": 0.83, "slope_cm-1_per_GPa": 5.0, "kinetic_energy_and_motion": "Al 77%, O 23%; stretches Al–O"}, {"frequency_cm-1": 658, "symmetry": "Ag", "allowed_in": "Raman", "gruneisen_parameter": 0.79, "slope_cm-1_per_GPa": 4.8, "kinetic_energy_and_motion": "Al 72%, O 28%; stretches Al–O"}, {"frequency_cm-1": 667, "symmetry": "Au", "allowed_in": "infrared", "gruneisen_parameter": 0.98, "slope_cm-1_per_GPa": 6.1, "kinetic_energy_and_motion": "Al 55%, O 45%; stretches Al–O"}, {"frequency_cm-1": 679, "symmetry": "Bu", "allowed_in": "infrared", "gruneisen_parameter": 1.12, "slope_cm-1_per_GPa": 7.1, "kinetic_energy_and_motion": "O 73%, Al 27%; stretches Al–O"}, {"frequency_cm-1": 679, "symmetry": "Ag", "allowed_in": "Raman", "gruneisen_parameter": 1.12, "slope_cm-1_per_GPa": 7.1, "kinetic_energy_and_motion": "O 74%, Al 26%; stretches Al–O"}, {"frequency_cm-1": 704, "symmetry": "Bg", "allowed_in": "Raman", "gruneisen_parameter": 0.94, "slope_cm-1_per_GPa": 6.2, "kinetic_energy_and_motion": "O 81%, Al 18%; stretches Al–O"}, {"frequency_cm-1": 718, "symmetry": "Au", "allowed_in": "infrared", "gruneisen_parameter": 1.32, "slope_cm-1_per_GPa": 8.8, "kinetic_energy_and_motion": "O 76%, Al 24%; stretches Al–O"}, {"frequency_cm-1": 727, "symmetry": "Au", "allowed_in": "infrared", "gruneisen_parameter": 0.79, "slope_cm-1_per_GPa": 5.3, "kinetic_energy_and_motion": "O 73%, Al 27%; stretches Al–O"}, {"frequency_cm-1": 738, "symmetry": "Bg", "allowed_in": "Raman", "gruneisen_parameter": 1.07, "slope_cm-1_per_GPa": 7.3, "kinetic_energy_and_motion": "O 75%, Al 25%; stretches Al–O"}, {"frequency_cm-1": 742, "symmetry": "Bu", "allowed_in": "infrared", "gruneisen_parameter": 1.11, "slope_cm-1_per_GPa": 7.6, "kinetic_energy_and_motion": "O 74%, Al 26%; stretches Al–O"}, {"frequency_cm-1": 773, "symmetry": "Ag", "allowed_in": "Raman", "gruneisen_parameter": 0.98, "slope_cm-1_per_GPa": 7.1, "kinetic_energy_and_motion": "O 70%, Al 30%; stretches Al–O"}, {"frequency_cm-1": 831, "symmetry": "Ag", "allowed_in": "Raman", "gruneisen_parameter": 0.81, "slope_cm-1_per_GPa": 6.3, "kinetic_energy_and_motion": "O 72%, Al 28%; stretches Al–O"}, {"frequency_cm-1": 831, "symmetry": "Bu", "allowed_in": "infrared", "gruneisen_parameter": 0.81, "slope_cm-1_per_GPa": 6.3, "kinetic_energy_and_motion": "O 72%, Al 28%; stretches Al–O"}, {"frequency_cm-1": 869, "symmetry": "Au", "allowed_in": "infrared", "gruneisen_parameter": 0.72, "slope_cm-1_per_GPa": 5.8, "kinetic_energy_and_motion": "O 82%, Al 18%; stretches Al–O"}, {"frequency_cm-1": 869, "symmetry": "Bg", "allowed_in": "Raman", "gruneisen_parameter": 0.75, "slope_cm-1_per_GPa": 6.1, "kinetic_energy_and_motion": "O 82%, Al 18%; stretches Al–O"}, {"frequency_cm-1": 894, "symmetry": "Bg", "allowed_in": "Raman", "gruneisen_parameter": 0.82, "slope_cm-1_per_GPa": 6.8, "kinetic_energy_and_motion": "O 79%, Al 21%; stretches Al–O"}, {"frequency_cm-1": 928, "symmetry": "Bu", "allowed_in": "infrared", "gruneisen_parameter": 0.9, "slope_cm-1_per_GPa": 7.8, "kinetic_energy_and_motion": "O 75%, Al 25%; stretches Al–O"}, {"frequency_cm-1": 932, "symmetry": "Au", "allowed_in": "infrared", "gruneisen_parameter": 0.76, "slope_cm-1_per_GPa": 6.6, "kinetic_energy_and_motion": "O 80%, Al 20%; stretches Al–O"}, {"frequency_cm-1": 935, "symmetry": "Bg", "allowed_in": "Raman", "gruneisen_parameter": 0.81, "slope_cm-1_per_GPa": 7.1, "kinetic_energy_and_motion": "O 76%, Al 24%; stretches Al–O"}, {"frequency_cm-1": 961, "symmetry": "Ag", "allowed_in": "Raman", "gruneisen_parameter": 0.74, "slope_cm-1_per_GPa": 6.6, "kinetic_energy_and_motion": "O 76%, Al 24%; stretches Al–O"}, {"frequency_cm-1": 979, "symmetry": "Bu", "allowed_in": "infrared", "gruneisen_parameter": 0.69, "slope_cm-1_per_GPa": 6.2, "kinetic_energy_and_motion": "O 77%, Al 23%; stretches Al–O"}], "bulk_modulus_GPa": 107, "percent_change_of_axes_for_1_percent_of_volume": {"a": 0.39, "b": 0.31, "c": 0.32}}, "structure": {"cell": {"a": 13.201, "b": 9.247, "c": 5.614, "beta": 104.46}, "sites": [["Ba", "4e", 0, 0.1977, 0.25], ["Al", "8f", 0.1239, 0.4351, 0.7849], ["Al", "8f", 0.1736, 0.085, 0.7943], ["O", "4e", 0, 0.4934, 0.25], ["O", "8f", 0.1246, 0.0287, 0.0413], ["O", "8f", 0.1336, 0.2582, 0.6976], ["O", "8f", 0.1878, 0.4488, 0.1092]], "relaxed_in": "r²SCAN", "starting_structure": "a guess, made by putting other elements into another crystal's structure, and relaxing or resizing it with learned potentials"}, "ground_state": {"method": "r²SCAN", "program": "dft", "energy_above_hull_meV_per_atom": 17, "magnetic_order": "none"}, "notes_on_the_results": {"notes": ["A separate calculation of its harmonic spectrum, by frozen waves, found no imaginary mode at its own wavevectors."]}, "run_times": {"this_property": ["r²SCAN relaxation in a fixed cell, 7 runs (24 atoms, 135 k-points): from 10 s (2 steps) to 22 s (5 steps) on 16 vCPUs (AMD EPYC), summing to 2.0 min.", "r²SCAN DFPT Γ-point phonons with their ground state, 3 runs (24 atoms, 32 k-points): 24 to 45 s each on 16 vCPUs (AMD EPYC), summing to 1.7 min.", "Together these used 59 vCPU-minutes."]}}